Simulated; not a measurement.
{"formula": "MgZn2(AsO4)2", "space_group": "P2_1/c", "property": "point defect", "of": {"defect": "Al on Zn's site"}, "method": {"name": "HSE06 supercell at one k-point, with the atoms held where r²SCAN left them after a search in PBEsol, and corrected for its size", "program": "VASP 6.6.1, with our DFT code for the band gap and the permittivities, and pydefect 0.10.1 for the correction"}, "notes": ["Charges from +1 to −1 were calculated, in a supercell of 78 atoms whose images lie 9.9 Å apart. There, at one mean-value k-point, away from Γ, VASP relaxed eleven defect structures with PBEsol, and then, with r²SCAN, the best at each charge that the defect held. A relaxation stops, often at its first step in the second functional, once it is predicted to gain under 4 meV more in the first or 8 meV in the second, and that gain is counted. One that runs out of steps may have up to 50 meV left. The size correction (after Kumagai and Oba) uses a static permittivity of 6.4 to 8.3 by axis.", "Only the nearest neighbours are listed, so longer bonds may be left out.", "The remaining notes are on the crystal's structure and ground state.", "The gap in r²SCAN is typically 20 to 30% too narrow, by our tests."], "caution": "Some of these results are doubtful; see the notes after them.", "structure": {"cell": {"a": 5.296, "b": 8.401, "c": 8.871, "beta": 119.76}, "sites": [["Mg", "2a", 0, 0, 0], ["Zn", "4e", 0.0175, 0.1388, 0.6127], ["As", "4e", 0.3536, 0.6939, 0.3062], ["O", "4e", 0.1762, 0.6278, 0.7436], ["O", "4e", 0.2132, 0.5668, 0.1357], ["O", "4e", 0.2753, 0.6365, 0.4595], ["O", "4e", 0.2847, 0.1982, 0.1155]], "relaxed_in": "r²SCAN", "starting_structure": "a calculated one from the Materials Project"}, "values": {"host_band_gap_eV": 4.89, "stable_charges": null, "transition_levels": [{"charges": "+1/-1", "above_valence_band_eV": null, "below_conduction_band_eV": null}]}, "ground_state": {"method": "r²SCAN", "program": "our DFT code", "energy_above_hull_meV_per_atom": 0, "magnetic_order": "none"}, "notes_on_the_results": {"notes": ["VASP then ran HSE06 on three of the defect's structures and on the perfect cell, with the atoms held. Those are the states that were stable in r²SCAN or might become so, and the hybrid hasn't tested any other charge. The valence-band top is the perfect cell's highest level, moved by r²SCAN's step from its k-point to the true top, and the gap of 4.9 eV is HSE06's by our DFT code.", "As the Fermi level rises through the gap, the defect's charge seems to go from +1 to −1. (+1/−1) isn't settled: at a charge of 0, the study in r²SCAN, with self-interaction taken out, traps its electron, and the hybrid binds it less than that study does, and by under 0.6 eV if at all, on a structure from that study. Whatever that state's energy, the charges +1 and −1 cross 4.44 eV above the valence-band top and 0.45 eV below the conduction-band bottom, so the donor level is at least that deep. The charge of −1 may not be stable at all, since the state at a charge of 0 may lie lower.", "Counting from the valence-band top, the study from r²SCAN's energies, in the same gap, has (+1/0) at 3.77 eV; (0/−1) unsettled at 4.86 eV. That study's energy at a charge of 0 isn't plain r²SCAN's, whose self-interaction tends to spread a carrier. The trapped electron's energy is taken from its orbital, as calculated in the same structure without that carrier. Not all of that study's levels are settled.", "At a charge of +1, it has 5 O at 1.82 to 1.97 Å, where Zn had 5 O at 1.96 to 2.32 Å. At a charge of −1, it has 5 O at 1.70 to 1.95 Å, where Zn had 5 O at 1.96 to 2.32 Å, and one O atom has moved 0.9 Å off its site.", "With self-interaction taken out, the study in r²SCAN traps an electron 1.12 eV from the conduction-band bottom, at a charge of 0. Methods can differ by half an eV or more on such a carrier, even on one structure.", "These further numbers aren't settled. A state at a charge of 0 isn't counted, since a carrier is bound less than in r²SCAN with its self-interaction taken out. If it is counted, then by HSE06's own states, at +1, 0 and −1, the metastable (+1/0) lies 0.30 eV below the conduction-band bottom.", "HSE06 often makes so wide a gap too narrow, by a few tenths of an eV or, in the widest, by over 2 eV, so levels may lie further from one edge or both than is given, and one just inside the true gap may be missed."], "on_the_method": {"known_error": "Twenty donors' levels were 0.13 eV from measured ones on average, but the eight deeper than 0.1 eV were 0.3 off and the worst 1.2."}}, "run_times": {"this_property": ["Our DFT code, r²SCAN single point (26 atoms, 36 k-points): 28 s on 4 vCPUs (Intel Xeon).", "Our DFT code, HSE06 single point with band energies (26 atoms, 20 k-points, bands at 4 k-points): 2.4 min on 16 vCPUs (Intel Xeon).", "Our DFT code, r²SCAN single point with band energies (26 atoms, 60 k-points, bands at 4 k-points): 6 s on 16 vCPUs (AMD EPYC).", "Our DFT code, r²SCAN DFPT Γ-point phonons, permittivity and Born charges with their ground state (26 atoms, 36 k-points, further k-points of its own for the field's response): 1.9 min on 16 vCPUs (Intel Xeon).", "pydefect, finite-size charge corrections, 17 runs: 2 to 3 s each on 4 vCPUs (AMD EPYC), summing to 44 s.", "Its runs, timed or not, include those on the perfect crystal, and the semilocal search for the defect's structures."]}}